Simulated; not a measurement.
{"formula": "CaCN2", "space_group": "R-3m", "property": "Seebeck coefficient against doping and temperature", "of": {"carriers": "electrons"}, "method": {"name": "Boltzmann equation at a constant relaxation time, on r²SCAN's bands with spin–orbit coupling", "program": "The DFT code and BoltzTraP2 26.3.1"}, "notes": ["BoltzTraP2 interpolated the bands from 174 k-points that symmetry leaves distinct, and misses further points near the edges by about 1 meV.", "Each mass is that of one parabolic band with as many electrons and the same conductivity or Seebeck coefficient.", "The values without an axis are for grains of all orientations side by side.", "While one sign of carrier conducts, the coefficient depends on how the relaxation time changes with energy, and not on its length. The second set of values has scattering in proportion to the density of states, which in doped crystals missed measurements by more, nearly always falling short, and sometimes had the wrong sign.", "Doping only moves the Fermi level in the static crystal's bands, which is crude at 10²¹ per cm³. Phonon drag and polarons are left out, and whether the crystal can be so doped or so heated isn't calculated.", "The remaining notes are on the crystal's structure and ground state.", "The gap in r²SCAN is typically 20 to 30% too narrow, by our tests."], "caution": "Some of these results are doubtful; see the notes after them.", "structure": {"cell": {"a": 3.683, "c": 14.795}, "sites": [["Ca", "3a", 0, 0, 0], ["C", "3b", 0, 0, 0.5], ["N", "6c", 0, 0, 0.417]], "relaxed_in": "r²SCAN", "starting_structure": "a measured one from the Crystallography Open Database"}, "values": {"net_doping_per_cm3": [1e+18, 1e+19, 1e+20, 1e+21], "seebeck_coefficient_microvolt_per_K": {"300 K": [-433, -240, -83, -43], "600 K": [-524, -328, -149, -80], "900 K": [-590, -393, -210, -115]}, "seebeck_coefficient_with_scattering_by_density_of_states_microvolt_per_K": {"300 K": [-384, -196, -56, 17], "600 K": [-473, -278, -104, 16], "900 K": [-523, -326, -140, -1]}, "seebeck_coefficient_by_axis_microvolt_per_K": {"a": {"300 K": [-433, -240, -84, -40], "600 K": [-525, -328, -149, -76], "900 K": [-589, -392, -208, -112]}, "c": {"300 K": [-432, -240, -82, -55], "600 K": [-523, -327, -148, -95], "900 K": [-592, -396, -214, -126]}}, "conductivity_over_relaxation_time_1e18_per_ohm_m_s": {"300 K": [0.046, 0.46, 4.5, 38], "600 K": [0.045, 0.45, 4.4, 37], "900 K": [0.043, 0.43, 4.2, 36]}, "conductivity_over_relaxation_time_by_axis_1e18_per_ohm_m_s": {"a": {"300 K": [0.055, 0.55, 5.4, 44], "600 K": [0.054, 0.54, 5.3, 43], "900 K": [0.052, 0.52, 5.0, 41]}, "c": {"300 K": [0.029, 0.29, 2.8, 25], "600 K": [0.028, 0.28, 2.7, 25], "900 K": [0.027, 0.27, 2.6, 24]}}, "fermi_level_above_the_conduction_band_bottom_eV": {"300 K": [-0.06, 0.0, 0.12, 0.45], "600 K": [-0.19, -0.06, 0.1, 0.43], "900 K": [-0.33, -0.15, 0.06, 0.4]}, "conductivity_mass_in_electron_masses": {"300 K": [0.61, 0.61, 0.62, 0.75], "600 K": [0.62, 0.62, 0.64, 0.77], "900 K": [0.65, 0.65, 0.66, 0.79]}, "seebeck_mass_in_electron_masses": {"300 K": [0.62, 0.63, 0.63, 1.4], "600 K": [0.64, 0.64, 0.65, 1.4], "900 K": [0.7, 0.71, 0.75, 1.4]}, "highest_power_factor_over_relaxation_time_1e10_W_per_m_K2_s": {"300 K": 7.0, "600 K": 24, "900 K": 47}, "doping_at_that_power_factor_per_cm3": {"300 K": 1e+21, "600 K": 1e+21, "900 K": 1e+21}, "seebeck_coefficient_at_that_power_factor_microvolt_per_K": {"300 K": -43, "600 K": -80, "900 K": -115}, "with_a_coefficient_of_at_least_100_microvolt_per_K": {"highest_power_factor_over_relaxation_time_1e10_W_per_m_K2_s": {"300 K": 3.4, "600 K": 10}, "doping_at_that_power_factor_per_cm3": {"300 K": 4e+19, "600 K": 2e+20}, "seebeck_coefficient_at_that_power_factor_microvolt_per_K": {"300 K": -130, "600 K": -101}}, "gap_of_these_bands_eV": 3.98}, "ground_state": {"method": "r²SCAN", "program": "dft", "energy_above_hull_meV_per_atom": 0, "magnetic_order": "none"}, "notes_on_the_results": {"notes": ["The bands have a gap of 3.98 eV, against a gap of 3.99 eV without spin–orbit coupling.", "Within 0.3 eV of their bottom, the conduction bands have minima at Γ (one valley).", "The highest power factor is sought among the dopings of 10¹⁷ to 10²¹ per cm³ that give the coefficient the carriers' own sign, and leave the Fermi level within 0.5 eV of the gap. At 300, 600 and 900 K it is still rising at one of those limits. At 300 and 600 K its coefficient is under 100 μV/K in size, so the carriers' own conduction of heat would leave a poor thermoelectric."], "on_the_method": {"known_error": "In our only tests with gaps over 1 eV in r²SCAN, on three oxides and TiCoSb, whose gaps reach 2.2 eV, it fell short of all 14 measured coefficients, typically by a third."}}, "run_times": {"this_property": ["r²SCAN+SOC single point with band energies, 3 runs (4 atoms, 196 k-points): from 6 s (bands at 27 k-points) to 15 s (bands at 107 k-points) on 4 vCPUs (AMD EPYC), summing to 31 s.", "BoltzTraP2, band interpolation and Boltzmann transport (4 atoms, 5 bands, 174 irreducible k-points): 12 s on 4 vCPUs (AMD EPYC).", "BoltzTraP2, band interpolation and search for valleys (4 atoms, 5 bands, 174 irreducible k-points): 7 s on 4 vCPUs (AMD EPYC).", "Together these used 3.3 vCPU-minutes."]}}